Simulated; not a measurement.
{"formula": "ScIr2Al", "space_group": "P4/mmm", "property": "relaxed structure and formation energy", "method": {"name": "r²SCAN", "program": "our DFT code", "known_error": "On alloys and other crystals with few anions or none in our tests, it missed measured formation enthalpies by 0.05 eV per atom and volumes by 1.5% on average. Its competing phases and elements may have used any of our builds. Put on one zero, their energies agreed within 0.13 meV per atom in nine of ten, but about one magnetic run in fifty ended in another state."}, "notes": ["A learned potential took the relaxation's first steps, and DFT finished it. No distortion of lower symmetry was looked for, except any that an order of spins or orbitals brings, so the crystal may be unstable against one.", "The values with spin–orbit coupling rest on a further run, with no atom moved. All the others leave it out. In our tests on six compounds, our DFT code and VASP differed by 0.01 eV per atom on average in the coupling's effect on the formation energy.", "The hull is built from a list of measured and predicted phases of these elements, in the same method. Most of those were relaxed by a learned potential and then loosely by DFT, which in a few left the potential's cell as it was.", "In our tests the cohesive energies of 22 transition metals missed by 0.4 eV per atom on average, and a compound carries its elements' errors in proportion.", "The states at the Fermi level are averaged over about 0.1 eV.", "The formation energy is relative to hcp Sc (ferromagnetic in r²SCAN, unlike the real metal; the moments lower that metal by about 40 meV per Sc atom), fcc Ir and fcc Al."], "values": {"formation_energy_eV_per_atom": -1.067, "energy_above_hull_meV_per_atom": 28, "cohesive_energy_eV_per_atom": 6.53, "band_gap_eV": 0.0, "states_at_fermi_level_per_eV_per_atom": 0.2, "unenhanced_sommerfeld_coefficient_mJ_per_K2_per_mol_of_atoms": 0.47, "density_g_per_cm3": 12.67, "volume_Å3_per_atom": 14.96, "magnetic_order": "none", "formation_energy_with_spin_orbit_eV_per_atom": -1.043, "band_gap_with_spin_orbit_eV": 0.0, "states_at_fermi_level_with_spin_orbit_per_eV_per_atom": 0.18, "dimensions_of_bonding": 3, "is_polar": false, "nearest_neighbours_Å": {"Ir–Al": 2.63, "Sc–Ir": 2.75}, "neighbours": {"Sc": "8 Ir at 2.75 Å, 2 Al at 3.09 Å and 4 Sc at 3.11 Å", "Ir": "4 Al at 2.63 Å, 4 Sc at 2.75 Å and 5 Ir (1 at 2.89 and 4 at 3.11 Å)", "Al": "8 Ir at 2.63 Å, 2 Sc at 3.09 Å and 4 Al at 3.11 Å"}, "lowest_mixture_of_other_formulas": [{"formula": "ScIr4Al3", "space_group": "P4/mmm", "share_of_atoms": 0.667, "formation_energy_eV_per_atom": -1.067, "structure_is_from": "Alexandria"}, {"formula": "ScIr", "space_group": "Pm-3m", "share_of_atoms": 0.333, "formation_energy_eV_per_atom": -1.122, "structure_is_from": "the Materials Project"}], "energy_above_that_mixture_meV_per_atom": 19}, "structure": {"cell": {"a": 3.109, "c": 6.19}, "sites": [["Sc", "1a", 0, 0, 0], ["Ir", "2h", 0.5, 0.5, 0.2663], ["Al", "1b", 0, 0, 0.5]], "relaxed_in": "r²SCAN", "before_relaxation": {"source": "a calculated one from the Open Quantum Materials Database", "space_group": "P4/mmm", "cell": {"a": 3.135, "c": 6.219}, "sites": [["Sc", "1a", 0, 0, 0], ["Ir", "2h", 0.5, 0.5, 0.2662], ["Al", "1b", 0, 0, 0.5]]}}, "notes_on_the_results": {"notes": ["The crystal lies 28 meV per atom above another structure of this formula, one from the Materials Project in space group Fm-3m. That structure has a formation energy of −1.095 eV per atom and 14.9 Å³ per atom, and is listed with 4 atoms in its primitive cell. On its own mesh of k-points, that structure's gap is zero in r²SCAN.", "No lower state came from starting with parallel spins.", "It has no gap, as the valence and conduction bands overlap, by at least 0.40 eV.", "With spin–orbit coupling it has no gap, as the valence and conduction bands overlap by at least 0.35 eV. Without it there is none, as they overlap by at least 0.40 eV. The two overlaps come from different k-points, so a change in them needn't all be the coupling's."]}, "run_times": {"relaxation_and_ground_state": ["The learned potential PET-MAD, first guess at the structure, which DFT may not use (4 atoms): 8 s on 4 vCPUs (AMD EPYC).", "Our DFT code, r²SCAN single point, 4 runs (4 atoms): from 2 s (512 k-points, light settings) to 9 s (512 k-points, spin-polarised, light settings) on 4 vCPUs, summing to 20 s.", "Our DFT code, r²SCAN relaxation (4 atoms, 576 k-points, 5 steps): 4 s on 4 vCPUs (AMD EPYC).", "Our DFT code, r²SCAN relaxation (4 atoms, 3,388 k-points, 6 steps): 11 s on 16 vCPUs (Intel Xeon).", "Our DFT code, r²SCAN single point with band energies, 3 runs (4 atoms, 810 k-points): from 4 s (bands at 39 k-points) to 14 s (bands at 325 k-points) on 4 vCPUs, summing to 26 s.", "Our DFT code, r²SCAN single point with band energies (4 atoms, 810 k-points, bands at 1,029 k-points): 19 s on 16 vCPUs (Intel Xeon).", "Our DFT code, r²SCAN single point with density of states (4 atoms, 2,744 k-points): 10 s on 4 vCPUs (AMD EPYC).", "Our DFT code, r²SCAN+SOC single point with density of states (4 atoms, 2,744 k-points): 15 s on 16 vCPUs (Intel Xeon).", "Our DFT code, r²SCAN+SOC single point with band energies (4 atoms, 2,744 k-points, bands at 13 k-points): 13 s on 16 vCPUs (Intel Xeon).", "Together these used 20 vCPU-minutes."]}}